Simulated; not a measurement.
{"formula": "W10Si3B3", "space_group": "Fmm2", "property": "plasma frequency and Fermi velocity", "method": {"name": "r²SCAN", "program": "The DFT code and BoltzTraP2 26.3.1", "known_error": "In our tests on 28 metals, its plasma frequencies missed the measured ones by 13% in the median and were mostly too high, most of all in the magnets Fe and FeSn, at 1.7 and 2.6 times the measured."}, "notes": ["BoltzTraP2 interpolated the bands from 3014 irreducible k-points. The sums over the Fermi surface are at 300 K, without spin–orbit coupling. The plasma frequency is Drude's, unscreened. All electrons are taken to have one mean free path λ, which isn't calculated. Correlations that make electrons heavier are left out."], "values": {"plasma_frequency_eV": 4.21, "rms_fermi_velocity_1e5_m_per_s": 4.21, "resistivity_times_mean_free_path_1e-16_ohm_m2": 12.6, "lowest_plasma_frequency_eV": 3.91, "highest_plasma_frequency_eV": 4.46, "resistivity_times_mean_free_path_along_best_axis_1e-16_ohm_m2": 10.9, "resistivity_times_mean_free_path_along_worst_axis_1e-16_ohm_m2": 14.7}, "structure": {"cell": {"a": 8.618, "b": 11.075, "c": 8.774}, "sites": [["W", "8c", 0, 0.1411, 0], ["W", "8c", 0, 0.1449, 0.3076], ["W", "8d", 0.243, 0, 0.9073], ["W", "16e", 0.1713, 0.1424, 0.6659], ["Si", "4a", 0, 0, 0.5312], ["Si", "8b", 0.25, 0.25, 0.4142], ["B", "4a", 0, 0, 0.7907], ["B", "8d", 0.1239, 0, 0.1578]], "relaxed_in": "r²SCAN", "starting_structure": "a calculated one from the Alexandria database"}, "ground_state": {"method": "r²SCAN", "program": "dft", "energy_above_hull_meV_per_atom": 64, "magnetic_order": "none"}, "notes_on_the_results": {"notes": ["The plasma frequency is 4.46 eV along c, 4.25 along a and 3.91 along b, with a root mean square of 4.21. On their own k-mesh, these sums have 0.50 states per eV and atom at the Fermi level.", "The resistivity times λ is 10.9 × 10⁻¹⁶ Ω m² along c, 12.8 along a and 14.7 along b, with a harmonic mean of 12.6."]}, "run_times": {"this_property": ["r²SCAN single point with band energies, 11 runs (16 atoms, 245 k-points): from 11 s (bands at 86 k-points) to 4.4 min (bands at 1,005 k-points) on 16 vCPUs, summing to 13 min.", "BoltzTraP2, band interpolation and Boltzmann transport, 5 runs (16 atoms, 9 bands): from 5 s (86 irreducible k-points) to 80 s (3,014 irreducible k-points) on 4 vCPUs (AMD EPYC), summing to 1.9 min.", "Together these used 3.6 vCPU-hours."]}}